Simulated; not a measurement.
{"property": "capture of carriers at a defect's level", "host": "wurtzite AlN", "formula": "AlN", "space_group": "P6_3mc", "defect": "Zr on a site of Al next to a vacancy of Al", "symbol": "Zr_Al–v_Al", "level": "(+1/0)", "series": ["Capture at the levels of Zr_Al–v_Al in wurtzite AlN", "Capture at the (+1/0) level of Zr_Al in wurtzite AlN, alone and with a neighbouring defect", "Capture at the (+1/0) level of v_Al in wurtzite AlN, alone and with a neighbouring defect"], "method": "Every value is calculated by DFT, and not measured, in our plane-wave PAW DFT code. Each is under its method's name: the screened hybrid HSE06; DD-r²SCAN, which is r²SCAN with a share of 1/ε∞ = 0.236 of unscreened exact exchange; the middle-range hybrid HISS; or plain r²SCAN, whose gap is too narrow. The cell has 160 sites, on r²SCAN's lattice, with one mean-value k-point and smooth cutoffs centred on 480 eV (HSE06 and HISS) and 510 eV (DD-r²SCAN and r²SCAN). Each charge's start came from a search of many sites, shapes and spins in r²SCAN and HSE06, on an earlier build. HSE06 relaxed those starts. To find two states that a downhill path joins, one charge's structure is then given the other charge and relaxed. Each method relaxed both states at those spins, and followed each along the line through the minima, with closed shells kept unpolarised. Lower electronic states were searched for at both minima's structures, and not at the other points. The points take a looser SCF tolerance than the default, which moved a test's energy by under 0.2 meV. Where the carrier leaves its orbital on the defect, the difference of the two curves is extended as a straight line. Levels have Kumagai and Oba's correction (Phys. Rev. B 89, 195205), and count from that method's own band edges. The ions beyond the cell are added, as a second vibration that a point charge displaces, to the relaxation energies, Huang–Rhys factors, light, barriers and cross-sections. Cross-sections follow Alkauskas, Yan and Van de Walle (Phys. Rev. B 90, 075202), on each method's anharmonic curves. All take HSE06's electron–phonon coupling with the bands within 26 meV of the edge, uncorrected for the cell's charge, and a point charge's Sommerfeld factor at HSE06's harmonic mean mass. That analysis is by our own code. There is no spin–orbit coupling, dispersion term, vibrational entropy or narrowing of the gap by vibrations.", "lab_check": {"result": "This kind missed most of the marks that were set before it was compared with measurements. Only its levels passed. The figures are HSE06's, mostly for Si, Ge and GaN, and no gate oxide or silicon nitride was checked.", "levels": "Passed in HSE06 and DD-r²SCAN, and missed in the other two. 55 of 57 were found, and missed by 0.13 eV on average (10% of the gap), and by up to 0.67. DD-r²SCAN's missed by 0.13, HISS's by 0.18 and r²SCAN's by 0.28. Differences within a host missed by 0.14 eV, which is 90% of their mean size, though those over 0.2 eV had the right sign in 93% of pairs. The only three in oxides (Ga₂O₃ and ZnO) were all about 0.4 eV too shallow (34 to 71% of their depth). HSE06's gaps of GaN and AlN are 8% too narrow, and the other hybrids' 5 to 16% too wide. Oxides' gaps may be further off.", "relaxation_energies": "Missed. 20 were too large by 0.17 eV on average (53% of the measured mean), as an offset and not a factor, and the other hybrids' were larger still. In GaN about 0.07 eV of that comes from how the measured ones are defined. Changes within a host were good to 28%, and those over 0.1 eV had the right sign in 96% of pairs. Ten phonon energies were 37% too low, largely as they leave out the ions beyond the cell.", "light": "Missed. All 16 energies were too low, by 0.45 eV on average (17%; DD-r²SCAN's missed by 12% and HISS's by 11%) and by up to 1.3 in ZnO, though changes over 0.2 eV within a host all had the right sign. Ten widths in GaN were within 11% on average, but their order was unreliable.", "cross_sections": "Missed badly. 30 of 44 got a value. The 16 that release under three times their relaxation energy were off by a median factor of 10, and by up to 10⁵. The other 14 were off by a median factor of about 6,000, and by up to 10¹⁰ or more, nearly all too low, as were all 7 at attractive centres.", "barriers": "Missed. The cross-sections' own had a value for only 11, which missed by 0.02 eV on average, or as much as their size. Of the 16 classical barriers on the curves, 8 were under 0.1 eV, and the rest were 0.12 to 2.3 eV. So a high barrier or a small cross-section here doesn't show that the real capture is slow."}, "known_error": "A random sample, of 69 levels of 25 defects, was repeated in HSE06 in a cell about twice as large, at one k-point. In gaps over 2 eV the levels moved by 0.3% of the gap on average, the relaxation energies by 1.5% of their mean and the barriers by 5% of theirs. In narrower gaps those were 1.3%, 7% and 27%, the last mostly in a few cases. Cross-sections typically moved under twofold, but at worst by over 10⁵ (in Ge). By the later, fuller set of those repeats, about one in nine distances between the minima, and one in seven Huang–Rhys factors, moved by 10% or more. Searching 26 crossings in all coordinates changed their barriers by about 20% of their mean, and lowered 5 by over 0.1 eV. In a small cell, VASP's HSE06 repeated 172 sums of the two relaxation energies to 0.3% of their mean in the wider gaps, and to 0.5% in the narrower. In one more it ended in another electronic state, and was 55% higher. A barrier that rests on an extended curve is rough. Searching 61 defects again, with three times the random moves, found a lower state at 7 of their 183 stable charges (4%).", "definitions": "Q is the mass-weighted distance along the straight line from the higher charge's minimum (x = 0) to the lower's (x = 1). A charge's relaxation energy is its energy at the other's structure above its own minimum. Its phonon energy is from the cell's curvature along Q about that minimum, and its Huang–Rhys factor counts the phonons in its relaxation. A barrier on the curves is the least classical energy at which the two states meet, with the carrier at its band's edge. Tunnelling or a crossing off the line can make a real activation energy far lower, and a repulsive centre's field adds to it. Marcus's is (released − λ)²/4λ, for the mean relaxation energy λ, where the two are within twofold. A capture is inverted if it releases more than the final charge's relaxation energy. Light's energies are vertical ones, between the level and that band's edge. They're given where they lie in the gap and both charges keep the carrier on the defect, and don't show that it glows. A width is at half height, for a Gaussian. It takes one vibration along the line for all those in the cell, and so is narrower than they would give wherever soft and stiff ones both take part. A cross-section is for direct capture by many phonons alone, into one final structure, and is the coefficient over √(3kT/m), with the density-of-states mass. It leaves out capture through excited or hydrogen-like states, other vibrations, Auger capture and light, so a real one can be far larger. The carrier is taken to be in its band, though many oxides trap holes by themselves. A host's atom between the sites, with an empty site beside it, has sometimes just swung aside by about 1 Å, with its bonds whole. A small v is a vacancy.", "notes_with_values_in_HSE06_unless_they_name_another_method": ["Some of these results are doubtful; see the notes after them."], "band_gap_eV": {"HSE06": 5.59, "DD-r²SCAN": 6.65, "HISS": 6.62, "r²SCAN": 4.91}, "level_above_valence_band_eV": {"HSE06": 1.02, "DD-r²SCAN": 1.57, "HISS": 1.5, "r²SCAN": 0.53}, "distance_between_the_minima_u½Å": {"HSE06": 2.79, "DD-r²SCAN": 2.81, "HISS": 2.94, "r²SCAN": 2.46}, "longest_move_of_an_atom_Å": {"HSE06": 0.23, "DD-r²SCAN": 0.23, "HISS": 0.25, "r²SCAN": 0.21}, "part_of_each_relaxation_energy_from_ions_beyond_the_cell_eV": 0.2, "states": [{"charge": 1, "net_spin_μB": 3, "structure_in_HSE06": "One Zr lies on a 4-fold site of Al, with 5 N at 1.96 to 2.93 Å. A 4-fold site of Al is empty, 2.93 Å from the Zr.", "relaxation_energy_eV": {"HSE06": 0.78, "DD-r²SCAN": 0.91, "HISS": 1.02, "r²SCAN": 0.61}, "phonon_energy_meV": {"HSE06": 28, "DD-r²SCAN": 30, "HISS": 30, "r²SCAN": 27}, "Huang_Rhys_factor": {"HSE06": 22.0, "DD-r²SCAN": 26.0, "HISS": 29.0, "r²SCAN": 17.0}}, {"charge": 0, "net_spin_μB": 2, "structure_in_HSE06": "One Zr lies 0.39 Å from a 4-fold site of Al, with 5 N at 1.95 to 2.56 Å. A 4-fold site of Al is empty, 2.71 Å from the Zr.", "relaxation_energy_eV": {"HSE06": 0.84, "DD-r²SCAN": 0.95, "HISS": 1.03, "r²SCAN": 0.65}, "phonon_energy_meV": {"HSE06": 28, "DD-r²SCAN": 30, "HISS": 30, "r²SCAN": 28}, "Huang_Rhys_factor": {"HSE06": 24.0, "DD-r²SCAN": 27.0, "HISS": 30.0, "r²SCAN": 18.0}}], "electron_capture": {"reaction": "Zr_Al–v_Al(+1) + e⁻ → Zr_Al–v_Al(0)", "centre": "attractive", "energy_released_eV": {"HSE06": 4.58, "DD-r²SCAN": 5.08, "HISS": 5.12, "r²SCAN": 4.38}, "barrier_rests_on_an_extended_curve_in": "HSE06, DD-r²SCAN, HISS and r²SCAN", "barrier_on_the_curves_eV": {"HSE06": "over 2.5", "DD-r²SCAN": "over 2.5", "HISS": "over 2.5", "r²SCAN": "over 2.5"}, "Marcus's_barrier_eV": {"HSE06": "over 2.5", "DD-r²SCAN": "over 2.5", "HISS": "over 2.5", "r²SCAN": "over 2.5"}, "emitted_light_eV": {"HSE06": 3.74, "DD-r²SCAN": 4.13, "HISS": 4.08, "r²SCAN": 3.73}, "its_width_at_0_K_eV": {"HSE06": 0.43, "DD-r²SCAN": 0.47, "HISS": 0.49, "r²SCAN": 0.41}, "absorbed_light_that_frees_the_carrier_eV": {"HSE06": 5.35, "DD-r²SCAN": 5.99, "HISS": 6.14}, "doubts_on_the_cross_section": "In HSE06 the capture releases over three times its relaxation energy, where one vibration gives far too little, and other routes usually take over. An attractive centre often captures much faster through its hydrogen-like states.", "direct_multiphonon_cross_section_at_300_K_cm²": {"HSE06": "under 1e-24", "DD-r²SCAN": "under 1e-24", "HISS": "under 1e-24", "r²SCAN": "under 1e-24"}, "in_HSE06": {"coupling_eV_per_u½Å": 0.0093, "coupling_taken_at": "Zr_Al–v_Al(0)", "Sommerfeld_factor_at_300_K": 11.0}}, "hole_capture": {"reaction": "Zr_Al–v_Al(0) + h⁺ → Zr_Al–v_Al(+1)", "centre": "neutral", "energy_released_eV": {"HSE06": 1.02, "DD-r²SCAN": 1.57, "HISS": 1.5, "r²SCAN": 0.53}, "barrier_rests_on_an_extended_curve_in": "DD-r²SCAN and HISS", "barrier_on_the_curves_eV": {"HSE06": 0.04, "DD-r²SCAN": "0.1 to 0.3, by where the extension begins", "HISS": 0.09, "r²SCAN": 0.0}, "Marcus's_barrier_eV": {"HSE06": 0.01, "DD-r²SCAN": 0.11, "HISS": 0.06, "r²SCAN": 0.0}, "emitted_light_eV": {"HSE06": 0.24, "DD-r²SCAN": 0.66, "HISS": 0.48}, "absorbed_light_that_frees_the_carrier_eV": {"HSE06": 1.85, "DD-r²SCAN": 2.52, "HISS": 2.53, "r²SCAN": 1.17}, "direct_multiphonon_cross_section_at_300_K_cm²": {"HSE06": 1.6e-15, "HISS": 4.9e-16, "r²SCAN": 2.6e-15}, "its_range_among_the_hybrids_in_decades": 0.5, "in_HSE06": {"coupling_eV_per_u½Å": 0.011, "coupling_taken_at": "Zr_Al–v_Al(+1)", "Sommerfeld_factor_at_300_K": 1.0, "coefficient_at_300_K_cm³_per_s": 1.5e-08, "cross_section_cm²": {"150 K": 2e-15, "450 K": 1.4e-15}, "its_activation_energy_near_300_K_eV": -0.01}}, "agreement_between_methods": {"the_level_lies": {"in the gap's lower half": "HSE06, DD-r²SCAN, HISS and r²SCAN"}, "the_lower_barrier_on_the_curves_is": {"the hole's": "HSE06, HISS and r²SCAN"}, "the_electron's_capture_is": {"inverted": "HSE06, DD-r²SCAN, HISS and r²SCAN"}, "the_hole's_capture_is": {"inverted": "HSE06, DD-r²SCAN and HISS", "not inverted": "r²SCAN"}, "range_of_λ_among_the_hybrids_as_percent_of_its_mean": 24}, "atoms_in_HSE06": {"orbital_that_takes_the_carrier": "By Löwdin's projections at x = 0.5 and one k-point, which can make like atoms differ, it has 60% on N5 (mostly p) and 13% on N1 (mostly p), and 2% on the half of the atoms that is furthest from the defect.", "bonds_and_near_distances_that_change_most_Å_from_+1_to_0": ["N5–Zr1 2.932 → 2.565", "N4–Zr1 2.094 → 2.228", "N6–N5 3.547 → 3.487", "Al1–N5 1.895 → 1.838", "N5–Al2 1.896 → 1.840", "N7–N5 3.560 → 3.507", "Al3–N5 1.941 → 1.893", "N1–N5 3.362 → 3.314", "Al3–N8 1.881 → 1.921"], "shortest_distances_between_a_vacancy's_neighbours_Å": ["N–N 3.27 → 3.31 (3.07 in the perfect crystal)", "N–N 3.27 → 3.32 (3.07 in the perfect crystal)", "N–N 3.36 → 3.31 (3.07 in the perfect crystal)", "N–N 3.55 → 3.49 (3.11 in the perfect crystal)", "N–N 3.56 → 3.51 (3.11 in the perfect crystal)", "N–N 3.54 → 3.56 (3.11 in the perfect crystal)"], "columns": "atom | place at x = 0, in Å from the defect's middle | move to x = 1, in Å | moments at x = 0 and 1, in μB | Bader charges likewise", "nearest_atoms": ["Zr1 | 0.76 0.44 1.17 | -0.05 -0.03 -0.23 | 0.01 0.01 | 2.34 2.37", "N1 | -0.90 -0.52 0.78 | -0.07 -0.04 0.08 | 0.13 0.04 | -2.02 -2.08", "N2 | 2.49 -0.55 0.68 | 0.01 -0.01 0.00 | 0.00 0.00 | -2.29 -2.29", "N3 | 0.77 2.44 0.68 | 0.00 0.02 0.00 | 0.00 0.00 | -2.29 -2.30", "N4 | 0.79 0.46 3.27 | 0.00 0.00 -0.09 | 0.00 0.00 | -2.29 -2.34", "N5 | 1.02 0.59 -1.75 | -0.07 -0.04 0.14 | 0.71 0.03 | -1.77 -2.37", "N6 | -2.52 0.58 -1.83 | -0.01 0.00 0.01 | 0.73 0.73 | -1.75 -1.75", "N7 | -0.76 -2.49 -1.83 | 0.00 -0.01 0.01 | 0.73 0.73 | -1.75 -1.75", "Al1 | 2.46 -0.51 -1.20 | -0.02 0.05 -0.03 | 0.03 0.00 | 2.48 2.48", "Al2 | 0.79 2.39 -1.20 | 0.04 -0.04 -0.03 | 0.03 0.00 | 2.48 2.48", "Al3 | 0.80 0.46 -3.67 | -0.01 -0.01 0.18 | 0.03 0.00 | 2.48 2.48", "N8 | 2.35 -0.45 -4.24 | -0.01 0.01 0.04 | 0.01 0.00 | -2.48 -2.48"]}, "curves_in_HSE06": {"columns": "x | Q in u½Å | the cell's energy in eV above its own minimum, of Zr_Al–v_Al(+1) | of Zr_Al–v_Al(0). Brackets mark a point that the curve leaves out, as one charge's electrons are changing their state there or before it, and a dash one that wasn't obtained.", "points": ["-1.72 | -4.80 | 2.609 | –", "-1.29 | -3.59 | 1.411 | –", "-0.87 | -2.41 | 0.615 | (1.663)", "-0.45 | -1.25 | 0.157 | (1.101)", "0.00 | 0.00 | 0.000 | 0.636", "0.25 | 0.70 | 0.045 | 0.378", "0.50 | 1.39 | 0.170 | 0.174", "0.75 | 2.09 | 0.357 | 0.045", "1.00 | 2.79 | 0.576 | 0.000", "1.44 | 4.02 | 0.981 | 0.157", "1.86 | 5.18 | (1.504) | 0.633", "2.24 | 6.23 | (2.279) | 1.446", "2.59 | 7.22 | – | 2.660"]}, "host_crystal": {"primitive_cell_Å": ["3.1071 0.0000 0.0000", "-1.5536 2.6908 0.0000", "0.0000 0.0000 4.9789"], "supercell_matrix": [[-4, 0, 0], [1, -2, 2], [2, 5, 0]], "nearest_image_Å": 12.4, "means_over_directions_in_r²SCAN": {"optical_permittivity": 4.24, "static_permittivity": 8.23, "mean_longitudinal_optical_phonon_meV": 113}, "masses_of_one_band_and_valley_in_HSE06": {"electron": {"density_of_states": 0.3, "harmonic_mean": 0.3}, "hole": {"density_of_states": 1.6, "harmonic_mean": 0.64}}}, "notes_on_the_results": {"notes_with_values_in_HSE06_unless_they_name_another_method": ["In the search for starts Zr_Al–v_Al(+1) had another spin within 0.1 eV, so its spin is undecided.", "In HSE06 the carrier moves to other atoms on the way to the valence band, and the curves follow it. Its first orbital might give a lower barrier.", "In DD-r²SCAN the range of the hole's barrier includes an extension from a point at which two orbitals seem to mix, which tends to be too high.", "In DD-r²SCAN the curves leave out one or more points at or between the minima, from where the energy or slope breaks from their trend, so barriers beyond that are less sure."]}, "run_times": ["HSE06 relaxation and search for lower electronic states in our DFT code, 3 runs (159 atoms): 20 to 28 s each on one H100.", "HSE06 in our DFT code: both charges' relaxations, the points of both curves, and the searches for lower electronic states (159 atoms): 170 s on one H100.", "HSE06 relaxation of the perfect supercell, and band edges in the primitive cell, in our DFT code (160 atoms): 16 s on one H200.", "HSE06 electron–phonon couplings with the band edges in our DFT code (159 atoms): 105 s on one H100.", "DD-r²SCAN in our DFT code: both charges' relaxations, the points of both curves, and the searches for lower electronic states (159 atoms): 171 s on one H100.", "DD-r²SCAN relaxation of the perfect supercell, and band edges in the primitive cell, in our DFT code (160 atoms): 17 s on one H200.", "HISS in our DFT code: both charges' relaxations, the points of both curves, and the searches for lower electronic states (159 atoms): 305 s on one H100.", "HISS relaxation of the perfect supercell, and band edges in the primitive cell, in our DFT code (160 atoms): 34 s on one H200.", "r²SCAN in our DFT code: both charges' relaxations, the points of both curves, and the searches for lower electronic states (159 atoms): 549 s on 32 vCPUs (Intel Xeon 6975P-C).", "r²SCAN relaxation of the perfect supercell, and band edges in the primitive cell, in our DFT code (160 atoms): 12 s on one H200."]}